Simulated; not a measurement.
{"formula": "La2Rh2Sb", "space_group": "Immm", "property": "Bader charges", "method": {"name": "r²SCAN, with Bader's analysis of the density", "program": "our DFT code", "known_error": "In our tests on over 100 crystals, our DFT code's and VASP's mean charges of an element differed by 0.01 e in the median, and by about 0.3 e at most, in perchlorates, where our DFT code's match a calculation with all the electrons."}, "notes": ["A Bader charge is not an oxidation state: in a salt it's usually smaller, and in an alloy it also counts how the atoms share the space.", "Our own script averages the atoms' charges, and gives any maximum of the density on a bond between two like atoms of a non-metal or metalloid to those atoms.", "Electrons between the atoms, as in an electride, count as an atom's unless the density has a maximum there.", "The values leave out spin–orbit coupling."], "structure": {"cell": {"a": 4.604, "b": 5.921, "c": 8.546}, "sites": [["La", "4i", 0, 0, 0.2941], ["Rh", "4g", 0, 0.2665, 0], ["Sb", "2b", 0, 0.5, 0.5]], "relaxed_in": "r²SCAN", "starting_structure": "a calculated one from the Alexandria database"}, "values": {"mean_charges_e": {"La": 1.41, "Rh": -1.06, "Sb": -0.7}, "mean_basin_volumes_Å3": {"La": 21.7, "Rh": 22.7, "Sb": 27.6}}, "ground_state": {"method": "r²SCAN", "program": "our DFT code", "energy_above_hull_meV_per_atom": 68, "magnetic_order": "none"}, "run_times": {"this_property": ["Our DFT code, r²SCAN single point with Bader charges (5 atoms, 756 k-points): 21 s on 4 vCPUs (AMD EPYC)."]}}